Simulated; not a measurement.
{"material": "amorphous As₂₄In₁₆Ge₆Te₅₄", "family": "selector and phase-change alloys", "design": {"base": "Te", "second": "Ge", "second_percent": 6, "third": "As", "third_percent": 24, "fourth": "In", "fourth_percent": 16}, "nominal_atomic_percent": {"As": 24.0, "Ge": 6.0, "In": 16.0, "Te": 54.0}, "method": "One cell of this glass, which learned potentials quenched from the melt and DFT then relaxed. One cell's values scatter about the glass's. The melts were cooled under a load, which was chosen to bring six trial glasses near their measured densities. So fast a quench leaves more disorder than a real glass has, and the composition may really crystallise or unmix. VASP then calculated the cells in r²SCAN+rVV10 at one k-point, without spin. A cell counts as relaxed if no force is over 0.15 eV/Å. A learned potential proposes how the ions follow a strain or a field, and directions in which it slides are pinned. That can leave one cell's modulus a fifth too high. The moduli are Voigt's averages, an upper bound. Neighbours are counted within 0.4 Å of the sum of their covalent radii but not across four-membered rings, and their means are over the atoms. The mean bond length averages each kind of bond's median. The formation energy is from the elements' crystals and molecules, whose runs had their own cutoff and k-meshes, with no correction. The electrons' responses are plain r²SCAN's. The spectrum is of independent electrons on a finer mesh, with the empty bands raised by HSE06's shift. Tauc's line is fitted where α is 100,000 to 400,000 per cm. The index is at 1550 nm, from that spectrum alone. The index leaves out the defects' absorption, below the Tauc gap or under 0.25 eV in r²SCAN. A nearly gapless cell's index can be a fifth from the others'.", "check_against_measurements": {"summary": "Against measurements on chalcogenide films and glasses, this method's mean error, and its root-mean-square error in a change, were: density 3% low and 4% (32 cases, and 1 with no value); Young's modulus 14% low and 20% (32 cases); index 7% high and 11% (18 cases); dielectric constant κ 4% high and 24% (8 cases, and 2 with no value); Tauc gap 22% low and 29% (27 cases). Over amorphous materials of all sorts, they were 1% high and 2% for 50 bond lengths, and 1% high and 13% for 53 coordination numbers. Between like materials the Tauc gap did no better than predicting no change. There were too few cases to judge dielectric constant κ. No formation energy or thermal conductivity was compared.", "properties": {"density": {"bar": "met", "least_change_taken_as_resolved": "10%"}, "Young's modulus": {"bar": "missed, with an error in a change of 20%, against a bar of 13% and 44% for predicting no change", "least_change_taken_as_resolved": "22%"}, "refractive index": {"bar": "missed, with an error in a change of 11%, against a bar of 3.5% and 22% for predicting no change", "least_change_taken_as_resolved": "13%"}, "mean bond length": {"bar": "missed, with an error in a change of 2.7% among films, against a bar of 2% and 22% for predicting no change", "least_change_taken_as_resolved": "4%"}, "mean coordination number": {"bar": "missed, with an error in a change of 13% (15% among films), against a bar of 10% and 69% for predicting no change", "least_change_taken_as_resolved": "17%"}}, "failed": {"Tauc gap, between like materials": "an error in a change of 29%, against a bar of 9% and 24% for predicting no change"}}, "atoms_in_the_cell": {"As": 24, "Ge": 6, "In": 16, "Te": 54}, "density_g_per_cm3": 5.512, "youngs_modulus_gpa": 25.307, "mean_coordination": 2.92, "mean_bond_length_angstrom": 2.733, "formation_energy_ev_per_atom": -0.073, "bulk_modulus_gpa": 19.793, "shear_modulus_gpa": 9.833, "failures": [], "structure_from_the_learned_potential": {"cubic_cell_side_angstrom": 14.786, "positions_angstrom": {"As": [[5.373, 9.023, 1.077], [12.223, 12.263, 4.799], [11.02, 10.195, 4.303], [10.637, 4.987, 3.553], [13.667, 5.643, 1.271], [10.333, 13.703, 4.01], [13.865, 2.453, 1.162], [11.595, 0.938, 4.793], [5.186, 6.428, 12.773], [14.617, 0.163, 0.602], [9.784, 2.009, 6.053], [13.433, 14.034, 2.505], [12.912, 5.521, 11.992], [7.31, 5.506, 9.937], [11.126, 14.137, 1.717], [9.299, 5.453, 1.579], [4.467, 8.611, 11.792], [3.618, 2.271, 12.019], [11.16, 11.118, 0.491], [13.077, 7.965, 1.733], [7.698, 8.62, 0.349], [7.99, 7.369, 2.468], [11.278, 7.363, 3.411], [12.615, 7.871, 11.231]], "Ge": [[2.307, 11.153, 5.466], [4.842, 2.575, 8.824], [0.009, 8.929, 11.793], [6.099, 5.798, 2.314], [14.644, 5.529, 13.742], [4.146, 9.874, 13.898]], "In": [[5.433, 10.262, 7.838], [7.814, 1.334, 11.735], [10.643, 6.009, 7.433], [0.88, 0.997, 8.402], [0.772, 8.322, 7.808], [0.153, 1.323, 12.086], [11.349, 2.52, 10.583], [14.713, 12.358, 9.485], [0.075, 5.627, 5.194], [6.214, 7.103, 6.038], [3.247, 12.398, 1.55], [4.148, 0.036, 4.792], [5.298, 0.998, 0.338], [7.33, 12.522, 14.418], [9.536, 14.742, 7.73], [6.601, 2.844, 4.794]], "Te": [[13.636, 11.442, 2.362], [4.296, 1.987, 2.719], [3.641, 9.265, 4.342], [3.171, 1.905, 6.814], [13.981, 2.975, 5.381], [1.919, 13.301, 3.913], [11.166, 5.383, 13.91], [7.705, 6.653, 13.353], [9.537, 11.506, 13.126], [6.307, 9.843, 5.101], [1.598, 10.004, 9.932], [8.639, 5.578, 5.413], [13.5, 6.777, 9.026], [12.532, 7.346, 5.749], [0.006, 10.003, 5.704], [14.228, 13.797, 7.111], [9.275, 7.202, 9.519], [14.196, 11.116, 13.098], [6.697, 13.715, 4.883], [8.878, 3.902, 11.448], [9.33, 10.942, 2.442], [11.212, 1.964, 2.356], [2.104, 6.038, 7.041], [12.481, 11.494, 10.89], [1.004, 6.415, 2.686], [5.342, 0.544, 10.57], [12.98, 14.502, 13.366], [11.12, 12.341, 7.409], [5.124, 7.588, 8.572], [1.652, 7.146, 12.813], [1.928, 10.199, 0.43], [1.216, 3.244, 13.988], [3.266, 4.148, 10.193], [5.363, 3.327, 13.576], [7.176, 11.717, 9.443], [11.443, 3.294, 7.637], [3.387, 12.183, 7.565], [6.797, 14.146, 7.64], [6.838, 9.82, 11.725], [7.412, 3.588, 1.84], [14.216, 2.942, 9.933], [0.788, 2.248, 3.237], [4.568, 5.51, 4.375], [6.001, 12.044, 2.052], [5.048, 12.11, 12.691], [10.09, 14.738, 10.521], [6.956, 3.809, 7.822], [4.274, 6.581, 0.516], [9.449, 10.254, 6.462], [1.784, 14.228, 10.676], [11.674, 2.507, 13.615], [3.269, 14.138, 14.094], [7.992, 0.464, 14.493], [11.263, 8.499, 14.647]]}}, "structure_relaxed_by_dft": {"cubic_cell_side_angstrom": 14.891, "positions_angstrom": {"As": [[5.34, 9.081, 1.143], [12.135, 12.598, 5.053], [11.427, 10.454, 4.074], [10.838, 5.22, 3.348], [13.665, 5.683, 1.274], [10.174, 13.886, 4.225], [14.09, 2.429, 1.165], [11.518, 1.003, 4.958], [5.229, 6.444, 12.862], [14.595, 0.046, 0.682], [9.779, 2.063, 6.334], [13.264, 14.119, 2.604], [13.035, 5.52, 12.036], [7.365, 5.712, 9.98], [10.918, 14.368, 1.897], [9.319, 5.572, 1.472], [4.381, 8.637, 11.941], [3.849, 2.209, 11.983], [11.312, 11.188, 0.294], [13.188, 8.057, 1.637], [7.682, 8.747, 0.394], [8.025, 7.443, 2.474], [11.426, 7.635, 3.39], [12.809, 7.883, 11.221]], "Ge": [[2.377, 11.286, 5.575], [5.146, 2.384, 8.623], [0.09, 8.948, 11.834], [6.13, 5.845, 2.347], [14.697, 5.546, 13.859], [4.11, 9.927, 14.059]], "In": [[5.48, 10.325, 7.949], [7.882, 1.298, 11.875], [10.73, 6.03, 7.362], [0.999, 1.025, 8.507], [0.89, 8.403, 7.8], [0.179, 1.258, 12.199], [11.443, 2.577, 10.726], [14.887, 12.424, 9.465], [0.057, 5.635, 5.116], [6.283, 6.954, 6.305], [3.304, 12.398, 1.668], [3.981, 0.215, 4.846], [5.355, 1.044, 0.389], [7.304, 12.589, 14.516], [9.506, 14.768, 7.889], [6.479, 2.887, 4.862]], "Te": [[13.575, 11.513, 2.323], [4.221, 2.138, 2.693], [3.707, 9.343, 4.51], [3.054, 2.118, 6.757], [14.016, 2.993, 5.391], [1.89, 13.373, 3.956], [11.178, 5.379, 13.851], [7.722, 6.807, 13.47], [9.45, 11.498, 13.149], [6.406, 9.848, 5.257], [1.694, 10.055, 9.977], [8.915, 5.553, 5.212], [13.799, 6.79, 9.047], [12.683, 7.422, 5.734], [0.044, 10.171, 5.784], [14.422, 13.971, 7.168], [9.414, 7.289, 9.483], [14.438, 11.199, 13.105], [6.671, 14.296, 4.913], [8.864, 3.93, 11.449], [9.591, 11.158, 2.315], [11.13, 2.075, 2.564], [2.082, 6.017, 6.993], [12.693, 11.514, 10.917], [1.034, 6.257, 2.557], [5.436, 0.322, 10.838], [13.064, 14.552, 13.461], [10.916, 12.147, 7.427], [5.044, 7.682, 8.75], [1.664, 7.141, 12.933], [1.888, 10.258, 0.504], [1.143, 3.196, 14.245], [3.654, 4.04, 10.139], [5.553, 3.298, 13.619], [7.268, 11.688, 9.605], [11.578, 3.323, 7.79], [3.457, 12.306, 7.689], [6.756, 14.157, 7.713], [6.793, 9.861, 11.845], [7.534, 3.635, 1.945], [14.449, 2.952, 10.064], [0.781, 2.148, 3.329], [4.535, 5.705, 4.409], [6.072, 11.879, 2.068], [4.978, 12.181, 12.842], [10.208, 14.823, 10.644], [7.073, 4.313, 7.711], [4.29, 6.534, 0.486], [9.595, 10.008, 6.227], [1.826, 14.293, 10.771], [11.756, 2.525, 13.726], [3.317, 14.184, 14.339], [8.053, 0.405, 14.677], [11.331, 8.566, 14.706]]}}, "run_times": ["melt and quench on a learned NEP in LAMMPS, and an anneal on PET-MAD-S 1.6, 6 runs (100 atoms): 972 to 1,035 s each on 4 vCPUs (AMD EPYC).", "r²SCAN+rVV10 relaxation in VASP, 6 runs (100 atoms): 629 to 1,709 s each on 16 vCPUs (AMD EPYC, Intel Xeon).", "r²SCAN response to a field in VASP, 3 runs (100 atoms): 1,800 to 3,199 s each on 16 vCPUs (AMD EPYC, Intel Xeon).", "r²SCAN+rVV10 force constants in VASP, 3 runs (100 atoms): 685 to 1,834 s each on 16 vCPUs (AMD EPYC, Intel Xeon).", "r²SCAN+rVV10 elastic constants in VASP, 6 runs (100 atoms): 928 to 1,884 s each on 16 vCPUs (AMD EPYC).", "HSE06 levels in VASP, 4 runs (100 atoms): 155 to 313 s each on 16 vCPUs (AMD EPYC).", "r²SCAN optical spectrum in VASP, 4 runs (100 atoms): 664 to 777 s each on 16 vCPUs (AMD EPYC).", "r²SCAN response to a field in VASP, with no result: 93 s on 16 vCPUs (Intel Xeon)."]}